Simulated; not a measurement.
{"formula": "Sr3Cu2Sc2O5S2", "space_group": "I4/mmm", "property": "relaxed structure and ground state", "method": {"name": "rev-vdW-DF2", "program": "VASP 6.6.1", "in_general": "The crystal is relaxed with density functional theory in VASP, a plane-wave PAW code, using rev-vdW-DF2, a nonlocal van der Waals functional, with spin. DFT starts from a learned potential's guess (PET-MAD or PET-OMat) where that lies near the starting structure, and from the starting structure too where the guess goes far. A few collinear magnetic orders are tried wherever a moment survives, and the relaxation keeps the starting symmetry unless such an order lowers it. All this is at 0 K, for perfectly ordered crystals, without zero-point energy, spin–orbit coupling or a Hubbard U. VASP gives the energies, forces and stresses, and our own optimiser moves the atoms and the cell, with the stress corrected for the finite cutoff."}, "structure": {"cell": {"a": 4.072, "c": 25.784}, "sites": [["Sr", "2a", 0, 0, 0], ["Sr", "4e", 0, 0, 0.1451], ["Cu", "4d", 0, 0.5, 0.25], ["Sc", "4e", 0, 0, 0.4232], ["O", "2b", 0, 0, 0.5], ["O", "8g", 0, 0.5, 0.0868], ["S", "4e", 0, 0, 0.3018]], "relaxed_in": "rev-vdW-DF2", "starting_structure": "a measured one from the Crystallography Open Database", "before_relaxation": {"space_group": "I4/mmm", "cell": {"a": 4.076, "c": 25.985}, "sites": [["Sr", "2a", 0, 0, 0], ["Sr", "4e", 0, 0, 0.1431], ["Cu", "4d", 0, 0.5, 0.25], ["Sc", "4e", 0, 0, 0.427], ["O", "2b", 0, 0, 0.5], ["O", "8g", 0, 0.5, 0.087], ["S", "4e", 0, 0, 0.305]]}}, "values": {"volume_Å3_per_atom": 15.27, "density_g_per_cm3": 4.85, "formation_energy_eV_per_atom": -2.58, "band_gap_eV": 1.83, "least_direct_gap_eV": 1.83, "magnetic_order": "none"}, "measured": ["Measured at an unlisted temperature: a = 4.076 Å and c = 25.985 Å (Otzschi et al., Journal of Low Temperature Physics 117, 729, 1999; COD 1521707). The relaxed volume is 1.0% smaller. In the measured cell, the relaxed fractional coordinates put every atom within 0.10 Å of its measured place."], "notes_on_the_results": {"notes": ["Relaxed Sr₃Cu₂Sc₂O₅S₂: space group I4/mmm, 14 atoms in the primitive cell, 15.27 Å³ per atom, 4.85 g/cm³", "Neighbours: Sr1 has 12 O (4 at 2.88 and 8 at 3.03 Å) [SrO₁₂ cuboctahedron]. Sr2 has 4 O at 2.53 Å and 4 S at 3.19 Å. Cu has 4 S at 2.44 Å and 4 Cu at 2.88 Å [CuS₄ tetrahedron]. Sc has 5 O (1 at 1.98 and 4 at 2.05 Å) and 1 S at 3.13 Å. O1 has 2 Sc at 1.98 Å (180° apart) and 4 Sr at 2.88 Å. O2 has 2 Sc at 2.05 Å (166° apart) and 4 Sr (2 at 2.53 and 2 at 3.03 Å). S has 4 Cu at 2.44 Å, 1 Sc at 3.13 Å and 4 Sr at 3.19 Å. The shortest Sr–Sc distance is 3.37 Å, Sr–Cu 3.39 Å, Sr–Sr 3.74 Å and Sc–Sc 3.96 Å.", "Formation energy: −2.580 eV per atom, from fcc Sr (space group Fm-3m), fcc Cu (space group Fm-3m), hcp Sc (space group P6_3/mmc), O₂ molecules and orthorhombic S₈ (space group Fddd).", "Magnetism: no moments survive from a start with parallel spins.", "Band gap (rev-vdW-DF2): 1.83 eV, direct, at Γ."]}, "run_times": {"this_calculation": ["VASP, rev-vdW-DF2 single point, 2 runs (14 atoms): 58 s (25 k-points, spin-polarised, light settings) and 1.8 min (128 k-points) on 16 vCPUs (Intel Xeon).", "The learned potential PET-OMat, finite-difference Hessian to precondition DFT's relaxation (14 atoms): 9 s on 4 vCPUs (Intel Xeon).", "VASP, rev-vdW-DF2 relaxation (14 atoms, 25 k-points, 3 steps): 2.3 min on 16 vCPUs (Intel Xeon).", "VASP, rev-vdW-DF2 single point with band energies (14 atoms, 49 k-points, bands at 47 k-points): 2.2 min on 16 vCPUs (AMD EPYC).", "Together these used 2.0 vCPU-hours."]}}